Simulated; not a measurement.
{"formula": "CsRbFe2Cl8", "space_group": "C2/m", "property": "orbital make-up of the electronic states", "method": {"name": "r²SCAN+U+rVV10 (U = 2.5 eV on Fe), with Löwdin's projections of the states", "program": "our DFT code", "known_error": "In our tests on eleven compounds of Cr to Ni, VASP's U, which acts on other orbitals than our DFT code's, gave the d states 1 to 9 points more of the valence edge, in one made the lowest empty state another band's, and moved the d states' centre up by up to 0.4 eV and the anion's p down by up to 0.6 in the five where those were compared, while another choice of orbitals often changes a share by 10 to 60% of itself."}, "notes": ["Our DFT code projects the states on free atoms' orbitals, made orthogonal by Löwdin's method, and our own script averages over energy, so counts and shares are approximate.", "A shell's centre is the mean energy of the middle 80% of its filled states, over all its element's atoms, and its marks are the means around their 10% and 90% points. Its count includes its share of the bonds, so a formally empty shell has one too.", "Energies are from the valence-band top, and states are counted down to −12 eV, or −17 for Cs 5p, Rb 4p and Cl 3p. A shell may have gaps between its marks, so its centre is a mean and needn't be a level. Weight in a distant band can pull a mark far out, and the centre too.", "The U lowers the filled states of the shell that it acts on and raises the empty ones, so these figures depend on its size.", "The shares of the highest filled and the lowest empty state are means over any states that are degenerate with them. Those within 0.3 eV can differ, since a flatter band nearby can outweigh that state.", "The rest of the states lies in shells that aren't named, such as most elements' outer s, or in no orbital, as between the atoms. Most metals' empty p shells aren't projected on, so their neighbours' counts and shares take in part of that weight.", "The empty d shell of Cs isn't projected on, so the other atoms' shares take in part of that weight.", "These states are calculated without spin–orbit coupling, which would split Cs 5p and Rb 4p.", "The remaining notes are on the crystal's structure and ground state.", "In our tests on five chlorides and bromides, the gap in r²SCAN with a U was up to 1.5 eV too narrow.", "r²SCAN+U+rVV10 can choose the wrong magnetic order, or give one to a crystal that really has none."], "caution": "The crystal's structure or ground state is in some doubt; see the notes after the results.", "structure": {"cell": {"a": 9.98, "b": 7.14, "c": 10.941, "beta": 92.08}, "sites": [["Cs", "2a", 0, 0, 0], ["Rb", "2c", 0, 0, 0.5], ["Fe", "4i", 0.4526, 0, 0.7416], ["Cl", "4i", 0.3328, 0, 0.5679], ["Cl", "4i", 0.3425, 0, 0.9135], ["Cl", "8j", 0.0851, 0.2521, 0.7433]], "relaxed_in": "r²SCAN+U+rVV10 (U = 2.5 eV on Fe)", "starting_structure": "a calculated one from the Alexandria database"}, "values": {"filled_shells": {"Cs 5p": {"electrons_per_atom": 6.0, "centre_eV": -5.94, "lower_mark_eV": -6.1, "upper_mark_eV": -5.6}, "Rb 4p": {"electrons_per_atom": 6.0, "centre_eV": -8.55, "lower_mark_eV": -8.6, "upper_mark_eV": -8.5}, "Fe 3d": {"electrons_per_atom": 5.8, "centre_eV": -5.14, "lower_mark_eV": -5.9, "upper_mark_eV": -1.3}, "Cl 3p": {"electrons_per_atom": 5.6, "centre_eV": -1.31, "lower_mark_eV": -2.9, "upper_mark_eV": -0.3}}, "shares_within_0.3_eV_of_the_valence_band_top_percent": {"Cl 3p": 94, "Fe 3d": 5, "the rest": 1}, "shares_within_0.3_eV_of_the_conduction_band_bottom_percent": {"Fe 3d": 79, "Cl 3p": 19, "the rest": 3}, "shares_of_the_highest_filled_state_percent": {"Cl 3p": 93, "Fe 3d": 7, "the rest": 1}, "shares_of_the_lowest_empty_state_percent": {"Fe 3d": 87, "Cl 3p": 11, "the rest": 2}}, "ground_state": {"method": "r²SCAN+U+rVV10", "program": "our DFT code", "energy_above_hull_meV_per_atom": 33, "magnetic_order": "antiferromagnetic"}, "notes_on_the_results": {"notes": ["The highest energy at which Cs 5p holds most of the states is −5.94 eV, and the next band begins 0.10 eV above that. The highest energy at which Rb 4p holds most of the states is −8.49 eV, and the next band begins 2.40 eV above that.", "The remaining notes are on the crystal's structure and ground state.", "The crystal's relaxation moved far from the starting structure."]}, "run_times": {"this_property": ["Our DFT code, r²SCAN+U+rVV10 single point with density of states (24 atoms, 36 k-points, 225-point k-mesh for the density of states, spin-polarised): 2.9 min on 16 vCPUs (Intel Xeon)."]}}